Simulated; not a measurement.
{"guest": "Ru", "face": "tetragonal MoSi₂(112)", "about": "Ru in place of Si, from the face inwards. That bears on whether it gathers at the face of a growing film of MoSi2, or is buried in it. The face was cut from the crystal with a = 3.22, c = 7.87 Å, with Si outermost. Its outer atoms shift off their symmetric places, in patterns that lie within 0.02 eV a cell of one another.", "method": "Plane-wave PAW DFT in VASP 6.6.1, with its usual datasets at 450 eV. rev-vdW-DF2 made the structures, from the proposals of the learned potential PET-MAD. RPBE, BEEF-vdW and r²SCAN+rVV10 are single points on those, with all lengths scaled to each one's own lattice. The face is an ideal one, in a small cell with no other defect, and energies are electronic unless they say otherwise. The slab is Mo20Si48, 10.3 Å thick with its lowest 20 atoms held, in a cell of 0.83 nm² by 24 Å. Its k-mesh is 3×2 shifted for structures and 4×4 shifted for energies, which are extrapolated from a Gaussian smearing of 0.2 eV, and have a dipole correction. The slab's runs have no spin, and each state was tested for a magnet from one start in rev-vdW-DF2. As the clean slab relaxed, an atom moved by 0.34 Å from the ideal cut. Against rev-vdW-DF2's, lengths are +0.5% in RPBE, +0.0% in BEEF-vdW, -0.5% in r²SCAN+rVV10. The guest is counted from solid Ru, and the atom that it replaces from solid Si, which needn't be in equilibrium with this compound.", "search": "One Si atom was replaced in each of 4 of its planes. At each site, PET-MAD relaxed 32 starts up to 1.5 Å off the site, and DFT the lowest one or two that stayed within 2.4 Å of it and left the other atoms on theirs. Any structure in which whole planes of the film had slid was set aside, even if lower, since these values are for the unfaulted film. The guest may be lower between the atoms, on top of the face, or where a neighbour has filled the site, none of which is sought here, and nor is any barrier.", "known_errors": ["Our check against measurements, mostly quoted ones, had only lone atoms in pure metals, with no halogen and only two on a lattice site. It added the interstitials' zero-point energies. For the deepest H's energy against the enthalpy of solution in the bulk, in 14 cases (H), rev-vdW-DF2 was off by a mean 0.11 eV (24% of their mean size), and by 21% in the changes between them, which met our mark. The first figure is 42% in RPBE, 52% in BEEF-vdW and 23% in r²SCAN+rVV10. For the face's state against the deepest, beside the enthalpy of segregation, in 15 cases (C, S, Si and H), rev-vdW-DF2 was off by a mean 0.29 eV (23% of their mean size), and by 56% in the changes between them, which missed our mark. The first figure is 25% in RPBE, 25% in BEEF-vdW and 30% in r²SCAN+rVV10. Those on a lattice site were off by 0.70 eV (50%) and 0.75 eV (79%), against measurements that we had marked beforehand as weak.", "In random samples, the differences between a case's states and tops moved by a mean 0.01 eV (1% of their mean size) and at most 0.10 eV, in 174 cases, with two more k-points each way in rev-vdW-DF2. Lone atoms' formation energies then moved by a mean 0.01 eV (1% of their mean size) and at most 0.14 eV, in 171 cases. The Bader charges' grid wasn't tested.", "Our DFT code, a second code with its own datasets, differed on the energies between states and tops by a mean 0.02 eV (1% of their mean size) and at most 0.14 eV, in 122 cases, and in r²SCAN+rVV10 by a mean 0.02 eV (1% of their mean size) and at most 0.15 eV, in 122 cases. It didn't repeat the formation energies.", "On lattice sites, a larger slab moved those differences in rev-vdW-DF2 by a mean 0.11 eV (13% of their mean size) and at most 0.53 eV, in 18 cases, and the formation energies by a mean 0.09 eV (5% of their mean size) and at most 0.59 eV, in 20 cases.", "Between the atoms, a larger slab moved those differences in rev-vdW-DF2 by a mean 0.08 eV (4% of their mean size) and at most 0.37 eV, in 9 cases, and the formation energies by a mean 0.05 eV (4% of their mean size) and at most 0.20 eV, in 9 cases.", "With three times the starts, on the same potential, 1 of 119 states and 1 of 15 tops were new or over 0.05 eV lower."], "sites": [{"site_under_the_outermost_atoms_Å": 0.0, "the_guest_lies": "beside or over the vacancy, rather than in it", "formation_energy_eV": {"rev-vdW-DF2": 1.46, "RPBE": 1.26, "BEEF-vdW": 1.27, "r²SCAN+rVV10": 1.44, "range": "0.20 eV, 15% of their mean size", "signs": "agree"}, "energy_over_that_at_4.4_Å_eV": {"rev-vdW-DF2": -1.07, "RPBE": -1.16, "BEEF-vdW": -1.25, "r²SCAN+rVV10": -1.27, "range": "0.20 eV, 17% of their mean size", "signs": "agree"}, "in_rev-vdW-DF2": {"move_off_the_site_Å": 1.18, "height_over_the_clean_face's_outermost_atoms_Å": -0.39, "nearest_neighbours_Å": {"Si": [2.26, 2.29, 2.33], "Mo": [2.61, 2.67]}, "bader_charge_e": -1.03, "largest_move_of_a_film_atom_Å": 0.67, "it_and_its_neighbours_Å": "Ru 0.00 0.00 -0.39; Si 1.58 1.61 -0.21; Si 1.51 -1.12 -1.70; Si -1.02 0.05 -2.49; Mo -0.93 -2.29 -1.22; Mo -0.89 2.39 -1.17"}}, {"site_under_the_outermost_atoms_Å": 0.5, "the_guest_lies": "in the site", "formation_energy_eV": {"rev-vdW-DF2": 0.95, "RPBE": 0.77, "BEEF-vdW": 0.79, "r²SCAN+rVV10": 1.0, "range": "0.23 eV, 26% of their mean size", "signs": "agree"}, "energy_over_that_at_4.4_Å_eV": {"rev-vdW-DF2": -1.58, "RPBE": -1.65, "BEEF-vdW": -1.73, "r²SCAN+rVV10": -1.72, "range": "0.15 eV, 9% of their mean size", "signs": "agree"}, "in_rev-vdW-DF2": {"move_off_the_site_Å": 0.36, "height_over_the_clean_face's_outermost_atoms_Å": -0.13, "nearest_neighbours_Å": {"Si": [2.35, 2.35, 2.54, 2.59], "Mo": [2.71, 2.71, 2.92]}, "bader_charge_e": -0.68, "largest_move_of_a_film_atom_Å": 0.57, "it_and_its_neighbours_Å": "Ru 0.00 0.00 -0.13; Si 1.90 -1.36 0.04; Si -1.90 -1.36 0.04; Si 0.00 2.08 -1.58; Si 0.00 -2.21 -1.48; Mo -2.30 0.95 -1.18; Mo 2.31 0.95 -1.18; Mo 0.01 -0.11 -3.04"}}, {"site_under_the_outermost_atoms_Å": 2.5, "the_guest_lies": "in the site", "formation_energy_eV": {"rev-vdW-DF2": 2.02, "RPBE": 1.97, "BEEF-vdW": 2.0, "r²SCAN+rVV10": 2.22, "range": "0.25 eV, 12% of their mean size", "signs": "agree"}, "energy_over_that_at_4.4_Å_eV": {"rev-vdW-DF2": -0.51, "RPBE": -0.45, "BEEF-vdW": -0.52, "r²SCAN+rVV10": -0.5, "range": "0.07 eV, 14% of their mean size", "signs": "agree"}, "in_rev-vdW-DF2": {"move_off_the_site_Å": 0.31, "height_over_the_clean_face's_outermost_atoms_Å": -2.19, "nearest_neighbours_Å": {"Si": [2.48, 2.52, 2.6, 2.61, 2.79, 2.96], "Mo": [2.49, 2.61, 2.71, 2.77, 2.84]}, "bader_charge_e": -0.53, "largest_move_of_a_film_atom_Å": 0.36, "it_and_its_neighbours_Å": "Ru 0.00 0.00 -2.19; Si -0.54 0.06 0.23; Mo -0.06 -2.24 -1.10; Si 2.23 -1.05 -1.68; Si -2.34 -0.99 -1.62; Si -0.05 -2.14 -3.68; Mo -0.06 2.40 -1.15; Mo 2.22 1.28 -3.07; Mo -2.31 1.26 -3.05; Si -0.05 2.34 -3.70; Mo -0.05 0.12 -5.02; Si 2.06 1.24 -0.46"}}, {"site_under_the_outermost_atoms_Å": 4.4, "the_guest_lies": "beside or over the vacancy, rather than in it", "formation_energy_eV": {"rev-vdW-DF2": 2.53, "RPBE": 2.42, "BEEF-vdW": 2.52, "r²SCAN+rVV10": 2.71, "range": "0.29 eV, 11% of their mean size", "signs": "agree"}, "in_rev-vdW-DF2": {"move_off_the_site_Å": 1.1, "height_over_the_clean_face's_outermost_atoms_Å": -3.25, "nearest_neighbours_Å": {"Si": [2.39, 2.56, 2.57, 2.61, 2.62], "Mo": [2.49, 2.49]}, "bader_charge_e": -0.63, "largest_move_of_a_film_atom_Å": 0.71, "it_and_its_neighbours_Å": "Ru 0.00 0.00 -3.25; Si -0.01 0.02 -0.87; Mo -0.01 2.48 -3.02; Mo -0.01 -2.48 -3.05; Si 2.22 -1.16 -3.77; Si -2.23 -1.16 -3.77; Si 2.22 1.13 -2.48; Si -2.23 1.13 -2.48"}}], "doubts": ["Some of these results are doubtful; see the notes after them."], "notes_on_the_results": {"doubts": ["The state at 0.5 Å isn't the lowest that was found. A structure with one of the film's atoms moved by over 1.5 Å lies 0.55 eV lower, in rev-vdW-DF2 on the structures' mesh, and such structures weren't sought for themselves."]}, "run_times": ["rev-vdW-DF2 single points on a crystal at several volumes in VASP, 3 runs (2 to 3 atoms): 370 to 444 s each on 16 vCPUs (AMD EPYC).", "RPBE single points on a crystal at several volumes in VASP, 3 runs (2 to 3 atoms): 23 to 72 s each on 16 vCPUs (AMD EPYC).", "BEEF-vdW single points on a crystal at several volumes in VASP, 3 runs (2 to 3 atoms): 384 to 454 s each on 16 vCPUs (AMD EPYC).", "r²SCAN+rVV10 single points on a crystal at several volumes in VASP, 3 runs (2 to 3 atoms): 132 to 568 s each on 16 vCPUs (AMD EPYC).", "a search with the learned potential PET-MAD, 5 runs (68 atoms): 67 to 81 s each on 16 vCPUs (AMD EPYC, Intel Xeon).", "rev-vdW-DF2 relaxation of a slab in VASP, with the learned potential PET-MAD choosing the steps, 10 runs (68 atoms): 537 to 1,163 s each on 16 vCPUs (AMD EPYC, Intel Xeon).", "rev-vdW-DF2 single point on a slab in VASP, with Bader's charges by critic2, 6 runs (68 atoms): 440 to 757 s each on 16 vCPUs (AMD EPYC, Intel Xeon).", "RPBE, BEEF-vdW and r²SCAN+rVV10 single points on a slab in VASP, 5 runs (68 atoms): 2,284 to 3,760 s each on 16 vCPUs (AMD EPYC, Intel Xeon).", "rev-vdW-DF2 test for spin in VASP, 5 runs (68 atoms): 915 to 1,866 s each on 16 vCPUs (AMD EPYC, Intel Xeon)."]}